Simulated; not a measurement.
{"formula": "ErSi", "space_group": "Cmcm", "property": "plasma frequency and Fermi velocity", "method": {"name": "r²SCAN", "program": "Our DFT code and BoltzTraP2 26.3.1", "known_error": "In our tests on 28 metals, its plasma frequencies missed the measured ones by 13% in the median and were mostly too high, most of all in the magnets Fe and FeSn, at 1.7 and 2.6 times the measured."}, "notes": ["BoltzTraP2 interpolated the bands from 399 irreducible k-points. The sums over the Fermi surface are at 300 K, without spin–orbit coupling. The plasma frequency is Drude's, unscreened. All electrons are taken to have one mean free path λ, which isn't calculated. Correlations that make electrons heavier are left out.", "The remaining notes are on the crystal's structure and ground state.", "Er is calculated as trivalent, with its 4f electrons held in the core, so their moment and levels are left out. Its PAW file is pslibrary's, regenerated with an added f projector that was set by agreement with VASP."], "values": {"plasma_frequency_eV": 4.02, "rms_fermi_velocity_1e5_m_per_s": 5.37, "resistivity_times_mean_free_path_1e-16_ohm_m2": 16.9, "lowest_plasma_frequency_eV": 2.26, "highest_plasma_frequency_eV": 5.87, "resistivity_times_mean_free_path_along_best_axis_1e-16_ohm_m2": 7.87, "resistivity_times_mean_free_path_along_worst_axis_1e-16_ohm_m2": 52.0}, "structure": {"cell": {"a": 4.221, "b": 10.402, "c": 3.795}, "sites": [["Er", "4c", 0, 0.1403, 0.25], ["Si", "4c", 0, 0.423, 0.25]], "relaxed_in": "r²SCAN", "starting_structure": "a measured one from the Crystallography Open Database"}, "ground_state": {"method": "r²SCAN", "program": "our DFT code", "energy_above_hull_meV_per_atom": 0, "magnetic_order_without_4f_moments": "none"}, "notes_on_the_results": {"notes": ["The plasma frequency is 5.87 eV along c, 2.97 along b and 2.26 along a, with a root mean square of 4.02. On their own k-mesh, these sums have 0.44 states per eV and atom at the Fermi level.", "The resistivity times λ is 7.87 × 10⁻¹⁶ Ω m² along c, 32.5 along b and 52.0 along a, with a harmonic mean of 16.9."]}, "run_times": {"this_property": ["Our DFT code, r²SCAN single point with band energies, 3 runs (4 atoms, 576 k-points): from 9 s (bands at 161 k-points) to 13 s (bands at 320 k-points) on 4 vCPUs (AMD EPYC), summing to 35 s.", "BoltzTraP2, band interpolation and Boltzmann transport, 2 runs (4 atoms, 3 bands): 4 s (161 irreducible k-points) and 4 s (399 irreducible k-points) on 4 vCPUs (Intel Xeon).", "Together these used 2.9 vCPU-minutes."]}}